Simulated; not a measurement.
{"material": "amorphous SiO₂/largely crystalline HfO₂ with an oxide layer of 75% Te and 25% Sr", "family": "dipole layers between amorphous silica and largely crystalline hafnia", "design": {"dopant": "Sr", "codopant": "Te", "share": 75}, "added_cations_1e14_per_cm2": {"Sr": 1.81, "Te": 5.44}, "method": "Learned potentials made this structure. NEP89 quenched the two films, and PET-MAD relaxed them, and then, with every mass set to 25 u, melted the middle of the stack at 5000 K, held it at 3200 K for 4.5 ps, cooled it to 1400 K in 9 ps and then to 100 K, and relaxed it. r²SCAN at 500 eV (PAW, Γ point, dipole correction) then relaxed it for up to 12 steps, towards 0.12 eV/Å. Atoms tagged 0 stayed where the potentials put them, and those tagged 2 moved as one body. The undoped stacks' and crystalline oxides' values were calculated beforehand in the DFT code, with the same PAW files. A threshold shift is the vacuum step of a blank, which is the same stack with a layer of HfO₂, less this stack's.", "check_against_measurements": "This method missed its check: for six elements, differences between mean shifts were 0.32 V off, where 0.25 was allowed and predicting no change gives 0.44. That supports a large change's direction, and not its size. The other quantities are unchecked. Measured with Sr alone, in other stacks: the most negative of five caps of unknown dose (Kirsch et al., Applied Physics Letters, 2008), whose shifts were 0.25 to 0.6 V in size (Sivasubramani et al., VLSI Symposium 2007). No measured shift was compared for Te.", "limits": "There is no silicon channel, gate metal or fixed charge, and the layer was put at the interface by hand. The potentials have no explicit long-range electrostatics. PET-MAD's energies favour large dipoles more than r²SCAN's do, so it probably exaggerates differences between layers. The slab's free faces can set its gap. The melt's height is fixed by an assumed volume for each oxide, which the added thickness mostly repeats.", "note": "This is one small glass. Its step scatters from glass to glass by 0.6 to 1.2 V, depending on the layer, so only the mean of many is a prediction. A state's shares are as the DFT code divides it among the atoms, and another division would give other shares.", "zero_of_the_shifts": "The blank only adds HfO₂ to HfO₂, which should shift nothing, yet its vacuum step lies 0.26 ± 0.05 V from that of the stack with no layer, for an unknown cause. So the zero of these shifts is unsure by about that much, and those from the blank were mostly more negative than the measured ones.", "threshold_shift_of_all_cells_V": {"mean": -0.873, "standard_error": 0.079, "cells": 127, "mean_from_the_stack_with_no_layer": -0.61}, "r2SCAN": {"vacuum_step_hafnia_less_silica_eV": -0.504, "slab_gap_eV": 3.147, "highest_filled_state_shares": {"O": 0.84, "Si": 0.0, "Hf": 0.04, "Te": 0.11, "Sr": 0.0}, "lowest_empty_state_shares": {"O": 0.45, "Si": 0.04, "Hf": 0.01, "Te": 0.5, "Sr": 0.0}, "threshold_shift_V": -0.641, "largest_force_left_eV_per_angstrom": 0.112, "dopants": {"Sr": {"effective_coordination_number": 6.22, "oxygen_bond_angstrom": 2.682, "share_of_its_oxygens_on_Si": 0.25, "share_of_its_oxygens_on_Hf": 0.81}, "Te": {"effective_coordination_number": 3.33, "oxygen_bond_angstrom": 1.926, "share_of_its_oxygens_on_Si": 0.43, "share_of_its_oxygens_on_Hf": 0.43}}, "Si_O_Si_bridges": 39, "oxygens_on_one_Si": 18, "O_O_bonds": 0}, "structure_from_the_learned_potentials": {"cell_angstrom": [10.5, 10.5, 30.0], "elements": "O O O O O O O O O Si O O Si Si O Si Si Si O O O O O O O Si O O O O O Si O O O O O O O O O O Si Si Si O Si O O O Si O O O Si Si O O Si Si Si O Si O Si Si O O Si O Si Si O Hf O O Hf Hf Hf O O Hf Hf O O O O Hf O O O O Hf Hf Hf Hf Hf O O O O Hf Hf O O O Hf O Hf O O O Hf Hf O O Hf O O Hf O Hf O O O Hf Hf O O O O O O Hf O O O O O O O O O O Te O O O Te Te O O Te O Te O Sr O O Te O Sr O O O O", "tags": "0110111011010100010100100010011100100001110011011111110100010000010011112111221212211112112211111122211222221222112122222212122111112212221211111111111111111111111111", "positions_angstrom": [[2.528, 2.356, 7.921], [3.369, 9.618, 9.778], [7.204, 2.11, 10.493], [9.384, 2.866, 5.648], [1.222, 8.473, 15.085], [10.372, 3.857, 11.784], [0.039, 6.394, 13.673], [5.701, 1.542, 8.306], [4.727, 1.336, 10.541], [2.157, 8.534, 9.816], [9.777, 0.232, 5.918], [4.604, 6.128, 12.12], [1.121, 2.605, 8.695], [6.921, 3.391, 18.556], [4.651, 5.591, 5.378], [5.046, 5.304, 8.532], [5.757, 1.38, 6.693], [9.787, 9.493, 9.926], [10.267, 6.33, 7.733], [8.994, 0.118, 10.748], [6.161, 8.542, 8.036], [0.676, 4.146, 8.538], [0.087, 8.405, 17.648], [8.3, 8.687, 6.366], [2.06, 7.514, 8.519], [2.782, 2.344, 6.302], [4.252, 10.055, 12.347], [6.246, 7.569, 5.593], [6.214, 5.723, 7.501], [9.446, 8.026, 10.534], [0.898, 9.536, 10.03], [9.262, 3.404, 12.879], [2.756, 3.814, 5.614], [6.211, 10.37, 6.219], [8.921, 1.851, 12.618], [10.495, 1.789, 7.853], [9.468, 9.701, 8.372], [2.093, 6.323, 6.209], [4.251, 1.66, 6.08], [5.718, 9.105, 10.458], [1.381, 2.365, 10.275], [7.153, 6.972, 9.893], [6.706, 8.83, 6.539], [8.045, 3.649, 6.234], [4.543, 10.215, 10.738], [2.166, 3.101, 12.778], [3.29, 5.213, 6.197], [4.099, 8.991, 14.79], [4.56, 6.904, 18.231], [4.738, 6.694, 9.347], [9.879, 5.386, 14.816], [5.45, 3.932, 9.442], [6.844, 0.238, 12.348], [7.835, 4.149, 12.764], [1.117, 7.121, 7.248], [7.945, 1.073, 11.556], [1.428, 1.684, 5.653], [7.371, 4.934, 5.406], [9.78, 4.975, 8.5], [1.404, 3.526, 11.422], [6.162, 5.963, 5.895], [6.855, 2.518, 6.258], [9.676, 9.382, 6.801], [8.59, 4.231, 7.674], [10.389, 1.69, 6.222], [5.895, 7.85, 9.447], [3.717, 4.89, 7.727], [0.492, 8.458, 6.556], [8.5, 6.731, 10.696], [9.217, 5.457, 9.966], [5.778, 2.323, 9.708], [0.512, 1.484, 17.749], [3.518, 9.043, 24.622], [4.524, 7.499, 16.201], [7.019, 2.404, 19.891], [2.617, 0.863, 14.104], [1.769, 2.642, 24.192], [1.769, 7.891, 24.189], [10.228, 4.361, 19.119], [7.02, 6.602, 24.558], [3.56, 2.644, 20.033], [3.518, 5.227, 23.091], [5.269, 7.89, 24.19], [5.114, 0.259, 18.889], [0.077, 2.745, 20.297], [0.825, 0.755, 16.353], [7.012, 5.552, 21.004], [0.022, 10.477, 23.091], [1.571, 0.669, 18.819], [3.014, 6.168, 16.077], [0.016, 3.793, 24.615], [5.267, 9.357, 22.802], [1.87, 1.709, 20.563], [4.243, 8.868, 18.974], [5.329, 6.077, 20.145], [2.421, 10.216, 15.723], [5.162, 1.396, 20.507], [8.835, 6.502, 19.049], [0.02, 6.603, 24.558], [3.52, 1.353, 24.564], [1.769, 4.106, 22.8], [5.549, 0.612, 16.866], [1.433, 7.051, 16.972], [8.771, 9.361, 22.798], [1.771, 1.38, 22.61], [8.772, 6.632, 22.604], [8.769, 2.64, 24.185], [0.02, 9.044, 24.616], [8.696, 0.984, 20.344], [7.016, 3.791, 24.611], [5.265, 1.378, 22.604], [7.02, 1.351, 24.555], [0.368, 9.422, 19.302], [1.687, 6.602, 20.51], [5.269, 6.629, 22.606], [8.773, 9.423, 19.552], [5.267, 2.641, 24.185], [8.768, 4.11, 22.797], [8.774, 1.381, 22.602], [0.018, 5.226, 23.09], [1.771, 6.628, 22.606], [7.019, 10.475, 23.089], [0.077, 0.23, 20.98], [3.519, 3.794, 24.617], [10.474, 7.914, 20.701], [7.018, 5.226, 23.089], [3.519, 10.476, 23.095], [0.168, 5.299, 20.914], [3.677, 0.951, 16.685], [5.457, 8.071, 20.24], [3.468, 5.624, 20.863], [2.277, 8.39, 19.676], [1.772, 9.355, 22.798], [8.77, 7.893, 24.186], [6.966, 0.222, 21.032], [3.518, 6.602, 24.561], [0.019, 1.352, 24.561], [5.266, 4.108, 22.795], [3.479, 0.225, 20.985], [7.019, 9.042, 24.615], [2.279, 7.652, 11.184], [8.447, 3.906, 18.353], [5.747, 4.511, 18.735], [9.604, 0.977, 18.419], [2.81, 6.17, 12.283], [5.822, 0.539, 14.8], [6.089, 6.87, 15.156], [2.899, 8.688, 17.118], [5.68, 9.585, 13.594], [3.733, 2.278, 13.593], [9.958, 3.846, 14.31], [1.358, 5.768, 18.611], [6.923, 5.744, 13.566], [5.695, 9.054, 17.148], [8.51, 7.568, 20.565], [2.196, 4.886, 10.929], [3.47, 3.898, 17.427], [10.47, 5.82, 16.233], [8.873, 8.586, 14.805], [10.351, 8.348, 13.767], [0.844, 3.081, 17.807], [8.171, 7.668, 16.946], [8.281, 5.751, 14.935], [6.367, 2.377, 17.371], [3.821, 3.372, 15.051], [8.121, 6.739, 12.31]]}, "structure_after_r2SCAN": {"cell_angstrom": [10.5, 10.5, 30.0], "elements": "O O O O O O O O O Si O O Si Si O Si Si Si O O O O O O O Si O O O O O Si O O O O O O O O O O Si Si Si O Si O O O Si O O O Si Si O O Si Si Si O Si O Si Si O O Si O Si Si O Hf O O Hf Hf Hf O O Hf Hf O O O O Hf O O O O Hf Hf Hf Hf Hf O O O O Hf Hf O O O Hf O Hf O O O Hf Hf O O Hf O O Hf O Hf O O O Hf Hf O O O O O O Hf O O O O O O O O O O Te O O O Te Te O O Te O Te O Sr O O Te O Sr O O O O", "tags": "0110111011010100010100100010011100100001110011011111110100010000010011112111221212211112112211111122211222221222112122222212122111112212221211111111111111111111111111", "positions_angstrom": [[2.528, 2.356, 7.921], [3.361, 9.606, 9.761], [7.214, 2.107, 10.464], [9.384, 2.866, 5.648], [1.313, 8.318, 14.939], [10.481, 3.805, 11.724], [-0.025, 6.325, 13.554], [5.701, 1.542, 8.306], [4.722, 1.33, 10.521], [2.159, 8.513, 9.826], [9.777, 0.232, 5.918], [4.653, 6.182, 12.083], [1.121, 2.605, 8.695], [7.015, 3.164, 18.436], [4.651, 5.591, 5.378], [5.046, 5.304, 8.532], [5.757, 1.38, 6.693], [9.771, 9.452, 9.928], [10.267, 6.33, 7.733], [8.982, 0.092, 10.715], [6.161, 8.542, 8.036], [0.676, 4.146, 8.538], [0.216, 8.238, 17.512], [8.3, 8.687, 6.366], [2.06, 7.514, 8.519], [2.782, 2.344, 6.302], [4.268, 10.018, 12.309], [6.246, 7.569, 5.593], [6.214, 5.723, 7.501], [9.403, 8.0, 10.564], [0.881, 9.481, 10.05], [9.354, 3.345, 12.794], [2.756, 3.814, 5.614], [6.211, 10.37, 6.219], [8.965, 1.8, 12.566], [10.495, 1.789, 7.853], [9.468, 9.701, 8.372], [2.093, 6.323, 6.209], [4.251, 1.66, 6.08], [5.718, 9.092, 10.436], [1.45, 2.326, 10.248], [7.157, 6.942, 9.824], [6.706, 8.83, 6.539], [8.045, 3.649, 6.234], [4.544, 10.207, 10.71], [2.275, 3.06, 12.751], [3.29, 5.213, 6.197], [4.162, 8.855, 14.646], [4.659, 6.685, 18.066], [4.726, 6.693, 9.34], [9.89, 5.298, 14.728], [5.448, 3.933, 9.441], [6.821, 0.241, 12.288], [7.987, 4.152, 12.596], [1.117, 7.121, 7.248], [7.948, 1.055, 11.523], [1.428, 1.684, 5.653], [7.371, 4.934, 5.406], [9.78, 4.975, 8.5], [1.515, 3.482, 11.397], [6.162, 5.963, 5.895], [6.855, 2.518, 6.258], [9.676, 9.382, 6.801], [8.59, 4.231, 7.674], [10.389, 1.69, 6.222], [5.896, 7.834, 9.436], [3.717, 4.89, 7.727], [0.492, 8.458, 6.556], [8.457, 6.695, 10.7], [9.214, 5.441, 9.97], [5.78, 2.322, 9.706], [0.56, 1.26, 17.63], [3.617, 8.772, 24.48], [4.615, 7.352, 16.058], [7.107, 2.171, 19.766], [2.637, 0.787, 14.035], [1.868, 2.371, 24.049], [1.868, 7.62, 24.047], [10.311, 4.139, 18.982], [7.12, 6.331, 24.416], [3.644, 2.397, 19.922], [3.617, 4.956, 22.949], [5.368, 7.619, 24.048], [5.207, 0.032, 18.763], [0.163, 2.511, 20.163], [0.858, 0.539, 16.228], [7.102, 5.29, 20.854], [0.122, 10.206, 22.948], [1.635, 0.442, 18.68], [3.103, 6.034, 15.895], [0.116, 3.522, 24.473], [5.367, 9.086, 22.66], [1.943, 1.476, 20.437], [4.34, 8.651, 18.86], [5.423, 5.839, 20.016], [2.494, 10.073, 15.62], [5.25, 1.16, 20.384], [8.998, 6.258, 18.938], [0.119, 6.332, 24.416], [3.619, 1.082, 24.422], [1.869, 3.835, 22.658], [5.63, 0.42, 16.768], [1.554, 6.865, 16.875], [8.87, 9.09, 22.656], [1.87, 1.109, 22.468], [8.871, 6.361, 22.461], [8.868, 2.369, 24.042], [0.119, 8.773, 24.473], [8.776, 0.743, 20.214], [7.115, 3.52, 24.469], [5.365, 1.107, 22.462], [7.119, 1.08, 24.412], [0.486, 9.178, 19.209], [1.796, 6.338, 20.38], [5.368, 6.358, 22.464], [8.889, 9.143, 19.412], [5.366, 2.37, 24.043], [8.867, 3.838, 22.654], [8.874, 1.11, 22.46], [0.118, 4.955, 22.947], [1.871, 6.357, 22.464], [7.118, 10.204, 22.947], [0.179, -0.009, 20.839], [3.618, 3.523, 24.475], [10.585, 7.666, 20.617], [7.117, 4.955, 22.947], [3.618, 10.205, 22.953], [0.282, 5.046, 20.772], [3.755, 0.772, 16.589], [5.558, 7.833, 20.098], [3.566, 5.365, 20.718], [2.364, 8.116, 19.513], [1.871, 9.084, 22.656], [8.869, 7.622, 24.044], [7.059, -0.033, 20.885], [3.618, 6.33, 24.419], [0.118, 1.081, 24.419], [5.366, 3.836, 22.653], [3.578, -0.048, 20.826], [7.119, 8.771, 24.472], [2.298, 7.616, 11.183], [8.531, 3.684, 18.22], [5.828, 4.27, 18.613], [9.65, 0.769, 18.297], [2.863, 6.14, 12.262], [5.89, 0.373, 14.716], [6.165, 6.87, 14.876], [3.02, 8.516, 16.984], [5.724, 9.471, 13.479], [3.794, 2.169, 13.557], [10.02, 3.76, 14.239], [1.48, 5.524, 18.462], [6.919, 5.586, 13.524], [5.81, 8.855, 17.018], [8.641, 7.31, 20.449], [2.315, 4.842, 10.909], [3.519, 3.728, 17.374], [10.547, 5.722, 16.113], [8.951, 8.513, 14.76], [10.391, 8.273, 13.694], [0.912, 2.855, 17.684], [8.311, 7.632, 16.92], [8.287, 5.613, 14.896], [6.477, 2.157, 17.248], [3.882, 3.234, 15.021], [7.948, 6.729, 12.283]]}, "run_times": ["melt and quench of 2 cells with the learned potential PET-MAD, 64 runs (166 atoms): 2,461 to 4,590 s each on 4 vCPUs (AMD EPYC, Intel Xeon).", "r²SCAN relaxation, 128 runs (166 atoms): 135 to 1,340 s each on 16 vCPUs (AMD EPYC, Intel Xeon).", "HSE06 single point, 3 runs (166 atoms): 553 to 999 s each on 16 vCPUs (AMD EPYC, Intel Xeon)."]}